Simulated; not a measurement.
{"material": "Hf0.25Zr0.75O2 with La on 6.25% of the cation sites and compensating vacancies on 1.56% of the O sites, stress-free", "series": ["Fluorite oxides with 2 La on cation sites and 1 anion vacancy, in a cell of 32 formula units, stress-free: the host changes", "Hf0.25Zr0.75O2 with 2 X on cation sites and 1 anion vacancy, in a cell of 32 formula units, stress-free: the element X changes", "Hf0.25Zr0.75O2 with 2n La on cation sites and n anion vacancies, in a cell of 32 formula units, stress-free: the number n changes"], "method": "Plane-wave PAW DFT in our DFT code, with static nuclei, in a neutral periodic cell of 32 formula units, Zr23Hf7La2O63. Structures were searched with the learned potential PET-MAD, which also proposed the steps, and relaxed on r²SCAN+rVV10's forces at the k-point (¼, ¼, ¼). Values in r²SCAN, PBEsol and LDA are each relaxed again in that functional, on its own lattice, and HSE06's are single points on the r²SCAN+rVV10 structures. Energies, gaps and charges are taken on four k-points that include Γ, after a search for lower electronic states, which also tries spin in the main method, and in the others if the gap is narrow. A gap is between the last filled and the first empty level there, a defect's included. The smooth cutoff is centred at 570 eV, or 510 eV in HSE06. The cell's edges are free and its angles held. The polar phase's long axis is a, its polar and spacer layers alternate along b, and its polar axis is c. Space groups are those of the pure oxides. The starting state was tested for a plateau by relaxing its atoms further, towards 0.001 eV/Å, and then its cell if they moved, and any fall of over 0.5 meV per formula unit was kept. The reversed states and any minimum on a route weren't tested so. The cations are in one fixed quasi-random arrangement. Coordinations are Hoppe's effective ones, with their weighted bond lengths. The dopants' and vacancies' sites aren't searched again in the reversed state, so it can differ in energy. Uniform reversal is a climbing elastic band on which the rows of anions along c are held in step, as is the ions' net shift along a and b. The atoms are otherwise free. A barrier is its top over the starting state. That top wasn't tested for a second unstable direction, so a lower way may lie beside it. The polarisation is half the charge that a reversal moves along c, by Berry phases. Those phases, and the images' and the reversed state's energies, are at (¼, ¼, ¼). The steepest slope is the field along c at which the band's own path would run downhill throughout. Nothing is relaxed in a field, so it only estimates the intrinsic coercive field. Real films switch by nuclei and moving walls, at lower fields. The free path holds no atoms, and its barrier depends on the cell's size. It was searched with PET-MAD, on which its way between the saddles rests. The other methods have only the saddle that is highest in the main one.", "known_errors": ["The checks against measurements give mean differences, for r²SCAN+rVV10 unless another method is named. Our marks were set beforehand. A value's is in brackets, and changes between compositions or stresses have to be within 50% of their size, with 80% going the right way.", "The polarisation by the tetragonal route, against spontaneous ones inferred from Y-doped HfO2 films: 12% off on 3 values (mark 20%). This met our marks.", "That polarisation, against √3 times the remanent one of (111) HfO2 films with Ce, Y or Zr: 2.1 times as large on 5 values (mark 20%); the changes are 46% off; 2 of 2 go the right way. This missed our marks. A remanent value counts only the part of a film that is polar and switches.", "The steepest slope of a uniform reversal's energy against its polarisation, on the route where it's least, against the coercive fields along c of (111) HfO2 films with Ce, Y or Zr: 7.7 times as large on 5 values (mark 50%). This missed our marks. Films switch by nuclei and moving walls.", "Barriers have no measured values. Other dopants weren't checked, nor the effects of vacancies or strain.", "VASP's r²SCAN+rVV10 differs by 4% on 22 barriers (of 74 meV per formula unit on average).", "In undoped crystals, on 24 barriers (of 106 meV per formula unit on average), the differences from the RPA are 5% for r²SCAN+rVV10, 7% for r²SCAN, 5% for PBEsol, 9% for LDA and 12% for HSE06.", "The free path is searched twice, the second time harder, and the lower sound one is kept. ", "Our DFT code warns that the Berry phases' mesh is coarse, but 2×2×4 k-points changed 15 polarisations by 0.3% at most.", "Another quasi-random arrangement of the dopants changed 48 uniform barriers by 11% on average, and 37 meV per formula unit at most."], "starting_state": {"r²SCAN+rVV10": {"a_b_c_A": [5.291, 5.077, 5.118], "volume_per_cation_site_A3": 34.37, "by_element": {"La": {"coordination": 6.6, "bond_A": 2.395, "bader_charge_e": 2.14}, "Zr": {"coordination": 6.6, "bond_A": 2.145, "bader_charge_e": 2.69}, "Hf": {"coordination": 6.6, "bond_A": 2.127, "bader_charge_e": 2.72}, "O": {"coordination": 3.3, "bond_A": 2.145, "bader_charge_e": -1.35}}, "mean_anion_shifts_from_fluorite_A": {"tetragonal_along_a": 0.352, "polar_along_c": 0.278, "antipolar_along_c": 0.275}}, "gap_eV": {"r²SCAN+rVV10": 3.94, "HSE06": 5.0}}, "uniform_reversal": {"by the tetragonal structure": {"motion": "The threefold oxygens go back through their fluorite sites, and the same layers end polar.", "barrier_meV_per_formula_unit": {"r²SCAN+rVV10": 54.0, "r²SCAN": 51.7, "PBEsol": 48.6, "LDA": 45.6, "HSE06": 49.2}, "polarisation_uC_per_cm2": {"r²SCAN+rVV10": 46.8, "r²SCAN": 45.1, "PBEsol": 47.3, "LDA": 48.4}, "steepest_slope_as_a_field_there_and_back_MV_per_cm": {"r²SCAN+rVV10": [8.5, 4.3], "r²SCAN": [8.0, 4.3], "PBEsol": [8.1, 4.3], "LDA": [10.0, 5.7]}, "reversed_state's_energy_meV_per_formula_unit": {"r²SCAN+rVV10": 42.3, "r²SCAN": 40.5, "PBEsol": 36.9, "LDA": 37.6}, "r²SCAN+rVV10": {"tetragonal_minimum": "yes", "anions'_mean_travel_against_the_cations_A": 0.519, "effective_charge_of_an_anion_over_that_travel_e": -1.96, "images": {"charge_switched_uC_per_cm2": [0.0, 6.2, 12.8, 20.0, 27.2, 36.1, 44.2, 55.2, 65.2, 74.5, 81.0, 87.0, 93.6], "energy_meV_per_formula_unit": [0.0, 5.8, 17.5, 27.5, 30.5, 25.9, 20.9, 29.2, 46.3, 53.9, 51.3, 45.8, 42.3], "largest_force_left_eV_per_A": 0.08}}, "top": {"r²SCAN+rVV10": {"a_b_c_A": [5.262, 5.116, 5.125], "volume_per_cation_site_A3": 34.49, "by_element": {"La": {"coordination": 7.0, "bond_A": 2.382, "bader_charge_e": 2.14}, "Zr": {"coordination": 6.4, "bond_A": 2.141, "bader_charge_e": 2.69}, "Hf": {"coordination": 6.3, "bond_A": 2.125, "bader_charge_e": 2.72}, "O": {"coordination": 3.2, "bond_A": 2.146, "bader_charge_e": -1.35}}, "mean_anion_shifts_from_fluorite_A": {"tetragonal_along_a": 0.298, "polar_along_c": -0.131, "antipolar_along_c": -0.107}}, "gap_eV": {"r²SCAN+rVV10": 3.93, "HSE06": 5.01}}}, "with the layers changing roles": {"motion": "The spacer layers turn polar as the polar ones turn into spacers. Halfway is the Pbcn structure, or the tetragonal one where the antipolar shift vanishes.", "barrier_meV_per_formula_unit": {"r²SCAN+rVV10": 41.3, "r²SCAN": 39.6, "PBEsol": 38.0, "LDA": 35.9, "HSE06": 38.6}, "polarisation_uC_per_cm2": {"r²SCAN+rVV10": 45.6, "r²SCAN": 43.5, "PBEsol": 46.0, "LDA": 48.5}, "steepest_slope_as_a_field_there_and_back_MV_per_cm": {"r²SCAN": [8.9, 4.2], "LDA": [8.4, 3.4]}, "reversed_state's_energy_meV_per_formula_unit": {"r²SCAN+rVV10": 27.0, "r²SCAN": 24.0, "PBEsol": 24.8, "LDA": 27.5}, "no_field": "In r²SCAN+rVV10 and PBEsol the band takes another way, or is too irregular for one.", "antipolar_shift_near_halfway_A": {"r²SCAN+rVV10": 0.03, "r²SCAN": 0.09, "PBEsol": 0.03, "LDA": 0.03}, "r²SCAN+rVV10": {"anions'_mean_travel_against_the_cations_A": 0.507, "effective_charge_of_an_anion_over_that_travel_e": -1.96, "images": {"charge_switched_uC_per_cm2": [0.0, 6.4, 3.1, 0.5, 1.1, 3.9, 8.4, 14.8, 23.7, 41.3, 65.6, 79.7, 91.2], "energy_meV_per_formula_unit": [0.0, 5.1, 1.4, 0.1, 0.2, 2.2, 8.8, 21.3, 34.0, 36.9, 41.3, 34.7, 27.0], "largest_force_left_eV_per_A": 0.04}}, "top": {"r²SCAN+rVV10": {"a_b_c_A": [5.258, 5.118, 5.118], "volume_per_cation_site_A3": 34.44, "by_element": {"La": {"coordination": 7.1, "bond_A": 2.399, "bader_charge_e": 2.14}, "Zr": {"coordination": 6.3, "bond_A": 2.141, "bader_charge_e": 2.69}, "Hf": {"coordination": 6.3, "bond_A": 2.119, "bader_charge_e": 2.72}, "O": {"coordination": 3.2, "bond_A": 2.144, "bader_charge_e": -1.35}}, "mean_anion_shifts_from_fluorite_A": {"tetragonal_along_a": 0.292, "polar_along_c": -0.08, "antipolar_along_c": 0.099}}, "gap_eV": {"r²SCAN+rVV10": 4.09, "HSE06": 5.19}}}, "across the cation planes": {"motion": "The threefold oxygens go on through a plane of cations, by the Pbcm structure. That moves charge the opposite way to the other two routes.", "barrier_meV_per_formula_unit": {"r²SCAN+rVV10": 128.8, "r²SCAN": 139.4, "PBEsol": 130.8, "LDA": 128.5, "HSE06": 157.1}, "polarisation_uC_per_cm2": {"r²SCAN+rVV10": 65.0, "r²SCAN": 66.4, "PBEsol": 65.4, "LDA": 65.1}, "steepest_slope_as_a_field_there_and_back_MV_per_cm": {"r²SCAN+rVV10": [15.7, 14.8], "r²SCAN": [16.3, 15.5], "PBEsol": [16.4, 15.4], "LDA": [16.8, 15.7]}, "reversed_state's_energy_meV_per_formula_unit": {"r²SCAN+rVV10": 5.5, "r²SCAN": 5.9, "PBEsol": 4.8, "LDA": 4.6}, "r²SCAN+rVV10": {"anions'_mean_travel_against_the_cations_A": 0.698, "effective_charge_of_an_anion_over_that_travel_e": -2.03, "images": {"charge_switched_uC_per_cm2": [0.0, 8.1, 18.4, 31.3, 47.6, 66.0, 83.1, 98.4, 111.8, 122.4, 130.1], "energy_meV_per_formula_unit": [0.0, 8.3, 40.5, 78.9, 113.8, 128.8, 115.4, 80.4, 38.4, 12.3, 5.5], "largest_force_left_eV_per_A": 0.03}}, "top": {"r²SCAN+rVV10": {"a_b_c_A": [5.317, 5.02, 5.048], "volume_per_cation_site_A3": 33.68, "by_element": {"La": {"coordination": 6.6, "bond_A": 2.415, "bader_charge_e": 2.13}, "Zr": {"coordination": 6.1, "bond_A": 2.131, "bader_charge_e": 2.67}, "Hf": {"coordination": 6.1, "bond_A": 2.107, "bader_charge_e": 2.71}, "O": {"coordination": 3.0, "bond_A": 2.121, "bader_charge_e": -1.34}}, "mean_anion_shifts_from_fluorite_A": {"tetragonal_along_a": 0.354, "polar_along_c": 0.625, "antipolar_along_c": 0.624}}, "gap_eV": {"r²SCAN+rVV10": 3.96, "HSE06": 4.99}}}}, "easiest_uniform_route": {"r²SCAN+rVV10": "with the layers changing roles", "r²SCAN": "with the layers changing roles", "LDA": "with the layers changing roles", "HSE06": "with the layers changing roles"}, "lowest_free_path_found": {"search": "PET-MAD relaxed 14 paths, towards 3 reversed states. The one that was kept, by its r²SCAN+rVV10 top, began as the route with the layers changing roles, taken as a moving front. It has 2 high summits in PET-MAD, of which r²SCAN+rVV10 refined 1.", "barrier_meV_per_formula_unit": {"r²SCAN+rVV10": 34.2, "r²SCAN": 32.7, "PBEsol": 31.4, "LDA": 28.7, "HSE06": 31.1}, "r²SCAN+rVV10": {"barrier_eV_per_cell": 1.09, "barrier_over_the_lowest_uniform_one": 0.83, "rows_of_oxygen_at_the_top": {"under a fifth of the way": 0, "on their way": 9, "over four fifths of the way": 7}}, "top": {"r²SCAN+rVV10": {"a_b_c_A": [5.262, 5.116, 5.122], "volume_per_cation_site_A3": 34.47, "by_element": {"La": {"coordination": 7.1, "bond_A": 2.409, "bader_charge_e": 2.14}, "Zr": {"coordination": 6.4, "bond_A": 2.14, "bader_charge_e": 2.69}, "Hf": {"coordination": 6.3, "bond_A": 2.12, "bader_charge_e": 2.72}, "O": {"coordination": 3.2, "bond_A": 2.144, "bader_charge_e": -1.35}}, "mean_anion_shifts_from_fluorite_A": {"tetragonal_along_a": 0.3, "polar_along_c": -0.1, "antipolar_along_c": 0.124}}, "gap_eV": {"r²SCAN+rVV10": 4.17, "HSE06": 5.27}}}, "changes": {"from": "Hf0.25Zr0.75O2, stress-free", "the barrier to uniform reversal by the tetragonal structure, in meV per formula unit": {"r²SCAN+rVV10": 2.4, "r²SCAN": 1.2, "PBEsol": -1.3, "LDA": -1.7, "HSE06": -0.6, "methods_agree_on_the_sign": "too close to tell"}, "the barrier to uniform reversal with the layers changing roles, in meV per formula unit": "Not compared, as the two cases' bands pass by different structures halfway.", "the barrier to uniform reversal across the cation planes, in meV per formula unit": {"r²SCAN+rVV10": -9.8, "r²SCAN": -12.6, "PBEsol": -12.8, "LDA": -11.0, "HSE06": -15.5, "methods_agree_on_the_sign": "yes"}, "the barrier on the lowest free path found, in meV per formula unit": {"r²SCAN+rVV10": -16.9, "r²SCAN": -17.4, "PBEsol": -17.9, "LDA": -17.0, "HSE06": -18.3, "methods_agree_on_the_sign": "yes", "note": "The two paths lead to different reversed states, by different routes, which the methods can rank differently. The two paths differ in kind, as only one has its rows in step at its top."}, "the polarisation that reverses by the tetragonal structure, in μC/cm²": {"r²SCAN+rVV10": -6.9, "r²SCAN": -6.7, "PBEsol": -7.1, "LDA": -8.1, "methods_agree_on_the_sign": "yes"}, "the polarisation that reverses across the cation planes, in μC/cm²": {"r²SCAN+rVV10": -1.9, "r²SCAN": -1.8, "PBEsol": -1.2, "LDA": -1.3, "methods_agree_on_the_sign": "yes"}}, "r²SCAN+rVV10_structure_at_the_top_with_the_layers_changing_roles": {"cell_A": [[10.517, 0.0, 0.0], [0.0, 10.236, 0.0], [0.0, 0.0, 10.236]], "fractional_positions": {"La": "0.9972 0.9951 0.0254; 0.2534 0.4966 0.2631", "Zr": "0.0058 0.9956 0.5240; 0.9948 0.2480 0.2795; 0.9975 0.5041 0.0173; 0.0123 0.4902 0.5214; 0.9910 0.7469 0.2750; 0.9958 0.7491 0.7644; 0.2411 0.9971 0.2855; 0.2447 0.9938 0.7713; 0.2371 0.2343 0.0047; 0.2652 0.2558 0.5281; 0.2418 0.5015 0.7790; 0.2574 0.7649 0.0316; 0.4983 0.0164 0.0269; 0.5141 0.0008 0.5302; 0.5105 0.4993 0.5278; 0.4984 0.7620 0.2787; 0.4916 0.7647 0.7779; 0.7420 0.0070 0.2699; 0.7597 0.2501 0.5244; 0.7324 0.5039 0.2703; 0.7463 0.4942 0.7721; 0.7530 0.7505 0.0147; 0.7596 0.7509 0.5183", "Hf": "0.9957 0.2582 0.7737; 0.2642 0.7546 0.5271; 0.5009 0.2468 0.2812; 0.4916 0.2633 0.7841; 0.5033 0.5237 0.0091; 0.7476 0.9906 0.7734; 0.7533 0.2464 0.0124", "O": "0.1550 0.1225 0.1440; 0.0885 0.1061 0.3792; 0.1734 0.1083 0.6239; 0.1124 0.1306 0.8775; 0.0864 0.3657 0.1425; 0.1425 0.3555 0.4073; 0.1091 0.3692 0.6536; 0.1412 0.3749 0.8990; 0.1508 0.6143 0.1027; 0.0882 0.6125 0.3811; 0.1697 0.6136 0.6267; 0.0851 0.6060 0.8633; 0.1164 0.8565 0.1614; 0.1525 0.8685 0.4078; 0.1061 0.8698 0.6490; 0.1481 0.8624 0.8902; 0.3978 0.1744 0.1243; 0.3464 0.1408 0.3803; 0.4246 0.1433 0.6358; 0.3527 0.1309 0.8799; 0.4044 0.3771 0.4030; 0.3587 0.3867 0.6539; 0.3865 0.3839 0.9133; 0.4039 0.6510 0.1292; 0.3499 0.6536 0.3852; 0.4206 0.6423 0.6327; 0.3497 0.6361 0.8849; 0.3533 0.9050 0.1460; 0.4024 0.8927 0.4001; 0.3596 0.8842 0.6504; 0.3939 0.8866 0.9022; 0.6398 0.1421 0.1441; 0.5991 0.1153 0.3897; 0.6731 0.1062 0.6310; 0.6015 0.1352 0.8895; 0.5321 0.4050 0.1620; 0.6509 0.3647 0.3916; 0.6061 0.3627 0.6492; 0.6378 0.3847 0.9047; 0.6487 0.6284 0.1306; 0.5901 0.6180 0.3833; 0.6708 0.6033 0.6237; 0.6041 0.6343 0.8782; 0.5940 0.8930 0.1515; 0.6513 0.8700 0.3954; 0.6090 0.8648 0.6491; 0.6387 0.8859 0.9028; 0.8806 0.1453 0.1478; 0.8461 0.1261 0.3952; 0.9223 0.1390 0.6355; 0.8475 0.1268 0.8820; 0.8181 0.3901 0.1373; 0.8973 0.3780 0.3988; 0.8590 0.3797 0.6514; 0.8912 0.3678 0.9003; 0.9037 0.6396 0.1277; 0.8369 0.6344 0.3738; 0.9158 0.6372 0.6212; 0.8459 0.6186 0.8866; 0.8395 0.8748 0.1528; 0.9021 0.8745 0.3992; 0.8549 0.8839 0.6420; 0.8807 0.8612 0.8841"}}, "run_times": ["tighter r²SCAN+rVV10 relaxations of the phases in our DFT code, 12 runs (95 atoms): 48 to 109 s each on 8 vCPUs (AMD EPYC 9755).", "one route's r²SCAN+rVV10 relaxations and elastic bands in our DFT code, with starts and steps from PET-MAD, 3 runs (95 atoms): 646 to 1,439 s each on 8 vCPUs (AMD EPYC 9755).", "a search for paths with PET-MAD, and its r²SCAN+rVV10 saddles in our DFT code, 2 runs (95 atoms): 1,090 to 1,549 s each on 16 vCPUs (AMD EPYC 9755, Intel Xeon 6975P-C).", "r²SCAN+rVV10 single points in our DFT code, with a search for lower electronic states and Bader charges (95 atoms): 1,736 s on 8 vCPUs (AMD EPYC 9755).", "the phases, bands and saddle relaxed again in r²SCAN, in our DFT code, with steps from PET-MAD (95 atoms): 1,970 s on 8 vCPUs (AMD EPYC 9755).", "tighter r²SCAN relaxations of the phases in our DFT code (95 atoms): 226 s on 8 vCPUs (AMD EPYC 9755).", "r²SCAN single points in our DFT code, with a search for lower electronic states (95 atoms): 843 s on 8 vCPUs (AMD EPYC 9755).", "the phases, bands and saddle relaxed again in PBEsol, in our DFT code, with steps from PET-MAD (95 atoms): 1,416 s on 8 vCPUs (AMD EPYC 9755).", "tighter PBEsol relaxations of the phases in our DFT code (95 atoms): 220 s on 8 vCPUs (AMD EPYC 9755).", "PBEsol single points in our DFT code, with a search for lower electronic states (95 atoms): 215 s on 8 vCPUs (AMD EPYC 9755).", "the phases, bands and saddle relaxed again in LDA, in our DFT code, with steps from PET-MAD (95 atoms): 2,255 s on 8 vCPUs (AMD EPYC 9755).", "tighter LDA relaxations of the phases in our DFT code (95 atoms): 167 s on 8 vCPUs (AMD EPYC 9755).", "LDA single points in our DFT code, with a search for lower electronic states (95 atoms): 218 s on 8 vCPUs (AMD EPYC 9755).", "HSE06 single points in our DFT code, with a search for lower electronic states (95 atoms): 66 s on one H100.", "r²SCAN+rVV10 single points in our DFT code, with a search for lower electronic states and Berry phases (95 atoms): 2,397 s on 8 vCPUs (AMD EPYC 9755).", "r²SCAN single points in our DFT code, with a search for lower electronic states and Berry phases (95 atoms): 1,998 s on 8 vCPUs (AMD EPYC 9755).", "PBEsol single points in our DFT code, with a search for lower electronic states and Berry phases (95 atoms): 716 s on 8 vCPUs (AMD EPYC 9755).", "LDA single points in our DFT code, with a search for lower electronic states and Berry phases (95 atoms): 553 s on 8 vCPUs (AMD EPYC 9755).", "r²SCAN+rVV10 single points in our DFT code, with a search for lower electronic states, 2 runs (95 atoms): 207 to 236 s each on 8 vCPUs (AMD EPYC 9755)."]}